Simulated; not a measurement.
{"conductor": "CoSi2 (fluorite)", "fault": "Si-rich antiphase boundary on (1 1 1), with the vector 1/2[1 0 0]", "series": ["Planar faults in CoSi2 (fluorite)", "The Si-rich antiphase boundary on (1 1 1), with the vector 1/2[1 0 0], in fluorite conductors"], "method_of_the_energies": "Plane-wave PAW DFT in our DFT code, at 0 K, without vibrations or spin–orbit coupling. The periodic cell has 35 atoms, and two faults about 18 Å apart, which an inversion makes alike. r²SCAN relaxed its atoms (to 0.015 eV/Å, on a coarser mesh, and without the program's test for saddles) and its third vector. The energies are single points on a mesh of 952 k-points in the whole zone, in 2 layers along the normal, with a Gaussian smearing of 0.15 eV extrapolated to none, and with the search for lower electronic states on. Those in PBEsol and RPBE are on r²SCAN's structures, scaled evenly to each method's own bulk volume. The plane waves fade out smoothly around 510 eV in r²SCAN, 450 eV in PBEsol and 450 eV in RPBE. The fault's energy is the excess over the perfect crystal, on the same k-points in the plane, so that much of their error cancels. This fault is off the crystal's composition, so its energy depends on the chemical potential of Si. It's given at that of elemental Si, the highest possible, at which the compound needn't be stable. It rises by 1.31 J/m² for each eV by which that potential is lower.", "method_of_the_resistance": "Landauer transmission at zero bias between two semi-infinite perfect crystals, from plane-wave PAW DFT in our DFT code, in r²SCAN, PBEsol and LAK (the meta-GGA of Lebeda, Aschebrock and Kümmel), all on one structure. The junction's potential comes from a slab of 48 atoms, with about 15 Å or more of each crystal, k-points that span 38 Å or more, a Gaussian smearing of 0.1 eV and no search for lower electronic states. The program then solved that slab again with Fermi–Dirac occupations at 300 K, on k-points that it chose for an error of 2% in the resistance (484 inequivalent ones in r²SCAN, where the table of runs counts the first run's). Each crystal's potential comes from a bulk run of its own. The plane waves fade out smoothly around 510 eV in r²SCAN, 390 eV in PBEsol and 570 eV in LAK. The conductance per area, G, is averaged over the electrons' energies at 300 K, with the atoms at rest, and is summed over 1,140 inequivalent k-points in r²SCAN, which the program refined. With G₁ and G₂ the perfect crystals' ballistic conductances, the specific resistance is 1/G − (1/G₁ + 1/G₂)/2, a formula that takes the arriving electrons' directions to be randomised. 1 fΩ m² is 10⁻¹⁵ Ω m². The junction is one fault of the periodic cell, cut midway to the next on each side, and not relaxed again.", "structure_found_by": "The crystal above a plane was moved by the vector, which has a part along the normal, so that atomic layers are missing or doubled there. The plane's place was chosen to leave it Si-rich. r²SCAN relaxed that from a shaken start, in its smallest repeat. So it's the sharp fault, with no search for a wider or rebuilt one.", "tests": "For four faults in Cu, Ru and NiAl, a cell about 1.5 times as long, on finer meshes, changed the energy by under 1% and the resistance by under 3%. On 15 ordered grain boundaries in 11 conductors, 25 Å of each crystal in the slab changed the resistance by at most 0.5%. As a second code, SIESTA with TBtrans repeated 21 of our smaller general boundaries and faults in PBEsol, on the same structures and by the same formula. Of those, 9 had guests, and all were drawn at random. Our DFT code's whole resistance differed from SIESTA's by a median 0.9%, and by at most 19%.", "lab_check": "We found no usable measurement of the resistance of a boundary or fault in such a compound. On elemental metals' clean boundaries this method missed its lab check, as in earlier studies, since real polycrystals resisted up to several times as much. These energies haven't been compared with measurements.", "geometry": {"r²SCAN_lattice_constants_A": [5.316, 5.316, 5.316], "further_slide_as_it_relaxed_A": 0.0, "Si_atoms_beyond_the_formula's_per_nm2": 8.2}, "energy_at_the_chemical_potential_of_elemental_Si_J_m2": {"r²SCAN": 0.551, "PBEsol": 0.342, "RPBE": 0.51}, "resistance": {"r²SCAN": {"specific_resistance_fOhm_m2": 0.841, "conductance_per_fOhm_m2": 0.4873, "perfect_crystal's_ballistic_conductance_per_fOhm_m2": 0.826, "percent_of_channels_reflected": 41.0, "program's_estimate_of_the_k_sum's_error_in_the_conductance_percent": 0.6}, "PBEsol": {"specific_resistance_fOhm_m2": 0.758, "conductance_per_fOhm_m2": 0.5103, "perfect_crystal's_ballistic_conductance_per_fOhm_m2": 0.832, "percent_of_channels_reflected": 38.7, "program's_estimate_of_the_k_sum's_error_in_the_conductance_percent": 0.5}, "LAK": {"specific_resistance_fOhm_m2": 0.933, "conductance_per_fOhm_m2": 0.4636, "perfect_crystal's_ballistic_conductance_per_fOhm_m2": 0.817, "percent_of_channels_reflected": 43.3, "program's_estimate_of_the_k_sum's_error_in_the_conductance_percent": 0.7}}, "its_range_across_methods_as_percent_of_their_mean": 20.8, "resistivity_that_one_such_fault_across_a_line_every_10_nm_would_add_uOhm_cm": {"r²SCAN": 8.41, "PBEsol": 7.58, "LAK": 9.33}, "copper_by_the_same_methods": {"of": "the mean of six asymmetric high-angle grain boundaries", "specific_resistance_fOhm_m2": {"r²SCAN": 0.185, "PBEsol": 0.184, "LAK": 0.19}, "this_one's_over_that": {"r²SCAN": 4.5, "PBEsol": 4.1, "LAK": 4.9}}, "the_fault": {"about": "In r²SCAN, against the perfect crystal with as many atoms, so that the excess volume and the changes in pairs include the change of composition. An atom is disturbed if its dozen or so nearest neighbours lie, as a root mean square, over 0.23 Å from their places on either side, where one of the wrong element counts as missing.", "repeat's_area_A2": 12.2, "excess_volume_A3_per_A2": 0.42, "disturbed_atoms_per_nm2": 40.9, "thickness_of_their_layer_A": 4.4, "change_in_pairs_within_2.48_A_per_nm2": {"Si–Si": 0.0, "Si–Co": -21.8, "Co–Co": 0.0}, "shortest_distances_A": {"Si–Si": {"here": 2.63, "in_the_bulk": 2.66}, "Si–Co": {"here": 2.2, "in_the_bulk": 2.3}, "Co–Co": {"here": 3.75, "in_the_bulk": 3.76}}, "roomiest_hole's_distance_to_its_atoms_A": {"here": 2.3, "in_the_bulk": 2.3}}, "structure": {"repeat_in_the_plane_A": [[3.7587, 0.0, 0.0], [1.8793, 3.2551, 0.0]], "lower_crystal": {"fills_the_heights_below_A": -0.384, "vectors_A": [[-1.8793, -3.2551, 0.0], [1.8794, -3.2551, 0.0], [0.0, -2.1701, 3.0689]], "atoms_A": [["Co", 0.0, 0.0, 0.0], ["Si", 0.0, 0.0, 2.302], ["Si", 0.0, 0.0, 6.905]]}, "atoms_between_A": [["Co", 0.0, 0.0, 0.0], ["Si", 1.88, 1.085, 0.766], ["Si", -0.001, 0.001, 2.298], ["Co", 1.878, 1.087, 3.075], ["Si", 3.758, 2.171, 3.846], ["Si", 1.876, 1.086, 5.342], ["Co", 3.756, 2.17, 6.188], ["Si", -0.002, 0.001, 6.882], ["Si", 3.755, 2.177, 8.393], ["Si", 1.875, 1.095, 9.906], ["Co", 3.755, 2.181, 10.596], ["Si", 3.755, 0.011, 11.446], ["Si", 3.754, 2.181, 12.94], ["Co", 3.755, 0.011, 13.713], ["Si", 1.875, 1.096, 14.501], ["Si", 3.753, 0.011, 16.019], ["Co", 1.873, 1.096, 16.798], ["Si", 3.753, 2.18, 17.553]], "upper_crystal": {"fills_the_heights_above_A": 18.328, "vectors_A": [[-1.8793, -3.2551, 0.0], [1.8794, -3.2551, 0.0], [0.0, -2.1701, 3.0689]], "atoms_A": [["Co", 3.753, 2.18, 10.655], ["Si", 3.753, 2.18, 12.957], ["Si", 3.753, 2.18, 17.56]]}}, "run_times": ["r²SCAN relaxation of the bulk, in our DFT code (3 atoms): 9 s on 16 vCPUs (AMD EPYC).", "r²SCAN relaxation of the faulted cell, in our DFT code (35 atoms): 9 s on one H200.", "r²SCAN single points of the grains' perfect crystals, in our DFT code, 2 runs (3 atoms): 11 to 17 s each on one H200.", "r²SCAN single point of the bicrystal, in our DFT code (35 atoms): 27 s on one H200.", "PBEsol relaxation of the bulk, in our DFT code (3 atoms): 7 s on 16 vCPUs (AMD EPYC).", "PBEsol single point of the bicrystal, in our DFT code (35 atoms): 17 s on one H200.", "PBEsol single points of the grains' perfect crystals, in our DFT code (3 atoms): 17 s on one H100.", "RPBE relaxation of the bulk, in our DFT code (3 atoms): 10 s on 16 vCPUs (AMD EPYC).", "RPBE single point of the bicrystal, in our DFT code (35 atoms): 22 s on one H200.", "RPBE single points of the grains' perfect crystals, in our DFT code (3 atoms): 14 s on one H100.", "r²SCAN relaxation of the bulk, in our DFT code (2 atoms): 8 s on one H200.", "r²SCAN single point of elemental Si, in our DFT code (2 atoms): 7 s on one H200.", "PBEsol relaxation of the bulk, in our DFT code (2 atoms): 7 s on one H200.", "PBEsol single point of elemental Si, in our DFT code (2 atoms): 8 s on one H200.", "RPBE relaxation of the bulk, in our DFT code (2 atoms): 6 s on one H200.", "RPBE single point of elemental Si, in our DFT code (2 atoms): 7 s on one H200.", "r²SCAN transmission in our DFT code (48 atoms): 631 s on 32 vCPUs (AMD EPYC).", "PBEsol transmission in our DFT code (48 atoms): 263 s on 32 vCPUs (AMD EPYC).", "LAK transmission in our DFT code (48 atoms): 654 s on 32 vCPUs (AMD EPYC)."]}